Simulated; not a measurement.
{"formula": "MnSn3Br6Cl2", "space_group": "C2/m", "property": "effective masses", "method": {"name": "r²SCAN+U+rVV10 without spin–orbit coupling or phonons, as the bare bands' conductivity masses, averaged over each edge's carriers at 300 K", "program": "The DFT code and BoltzTraP2 26.3.1", "known_error": "We have no test on magnets, whose masses depend strongly on the functional and the U."}, "notes": ["A carrier's mass is the harmonic mean over directions.", "The distance to the next band is the least at one k-point, among the states within 0.1 eV of the edge.", "Spin–orbit coupling on its heavy atoms can change the masses markedly.", "The moments are held in their order, which a real crystal may have lost at 300 K. Another order, even of nearly the same energy, can halve or double a heavy mass.", "These masses can depend strongly on the U, and with the same U two codes differed by a quarter in one of our tests. Real carriers in such a crystal may hop as small polarons, which are left out.", "The remaining notes are on the crystal's structure and ground state.", "In our tests on five chlorides and bromides, the gap in r²SCAN with a U was up to 1.5 eV too narrow.", "r²SCAN+U+rVV10 can choose the wrong magnetic order, or give one to a crystal that really has none."], "values": {"electron_mass_mₑ": 0.52, "electron_masses_by_direction_mₑ": {"at 5° from [101]": 0.34, "along b": 0.57, "at 26° from c": 0.9}, "electron_density_of_states_mass_mₑ": 0.53, "effective_density_of_conduction_states_at_300_K_per_cm3": 9.6e+18, "distance_to_the_next_conduction_band_of_its_spin_eV": 0.09, "hole_mass_mₑ": 0.91, "hole_masses_by_direction_mₑ": {"at 12° from [10−1]": 0.6, "along b": 1.0, "at 31° from [101]": 1.6}, "hole_density_of_states_mass_mₑ": 1.5, "effective_density_of_valence_states_at_300_K_per_cm3": 4.6e+19, "distance_to_the_next_valence_band_of_its_spin_eV": 0.23}, "structure": {"cell": {"a": 14.438, "b": 8.205, "c": 6.354, "beta": 92.74}, "sites": [["Mn", "2a", 0, 0, 0], ["Sn", "2d", 0, 0.5, 0.5], ["Sn", "4e", 0.25, 0.25, 0], ["Br", "4i", 0.1449, 0, 0.7491], ["Br", "8j", 0.0817, 0.2359, 0.2455], ["Cl", "4i", 0.3297, 0, 0.2608]], "relaxed_in": "r²SCAN+U+rVV10 (U = 1.7 eV on Mn)", "starting_structure": "a calculated one from the Alexandria database"}, "ground_state": {"method": "r²SCAN+U+rVV10", "program": "dft", "energy_above_hull_meV_per_atom": 77, "magnetic_order": "antiferromagnetic"}, "notes_on_the_results": {"notes": ["The magnetic cell is twice as large as the crystal's primitive cell. That folds the bands, so the next band can be the same one, brought from another wavevector."]}, "run_times": {"this_property": ["r²SCAN+U+rVV10 single point with band energies, 6 runs (24 atoms, 72 k-points, spin-polarised): from 33 s (bands at 84 k-points) to 2.7 min (bands at 188 k-points) on 16 vCPUs, summing to 7.5 min.", "BoltzTraP2, band interpolation and Boltzmann transport (24 atoms, 16 bands, 525 irreducible k-points): 12 s on 4 vCPUs (AMD EPYC).", "Together these used 2.0 vCPU-hours."]}}